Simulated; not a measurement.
{"formula": "Ba2CaTeO6", "space_group": "Fm-3m", "property": "point defect", "of": {"defect": "N on O's site"}, "method": {"name": "r²SCAN supercell at one k-point, searched from several starting structures in PBEsol, corrected for its size, and set against HSE06's band edges", "program": "VASP 6.6.1, with our DFT code for the band edges and the permittivity, and pydefect 0.10.1 for the correction", "known_error": "Twenty-four acceptors' levels were 0.26 eV from measured ones on average, and mostly too deep; formation energies were 0.5 eV off for Schottky and Frenkel pairs, nearly all in halides, and a like calculation of neutral oxygen vacancies was 0.8 eV off."}, "notes": ["Charges from +1 to −1 were calculated, in a supercell of 60 atoms whose images lie 10.3 Å apart. There, at one mean-value k-point, away from Γ, VASP relaxed nine defect structures with PBEsol, and then, with r²SCAN, the best at each charge that the defect held. A relaxation stops, often at its first step in the second functional, once it is predicted to gain under 4 meV more in the first or 8 meV in the second, and that gain is counted. One that runs out of steps may have up to 50 meV left. The size correction (after Kumagai and Oba) uses a static permittivity of 17.1.", "N₂ and O₂ are taken as no richer than at 1000 K and 1 bar, and all else is at 0 K.", "Each charge's spin was chosen at a k-point that splits degenerate levels, and in PBEsol unless another came close there, so a higher one may be the true one. Only the nearest neighbours are listed, so longer bonds may be left out. HSE06 often makes so wide a gap too narrow, by a few tenths of an eV or, in the widest, by over 2 eV, so levels may lie further from one edge or both than is given, and one just inside the true gap may be missed. The edges' error also passes into the formation energies of charged states, and of those with a shallow or localised carrier.", "The remaining notes are on the crystal's structure and ground state.", "The gap in r²SCAN is typically 20 to 30% too narrow, by our tests."], "caution": "Some of these results are doubtful; see the notes after them.", "structure": {"cell": {"a": 8.409}, "sites": [["Ba", "8c", 0.25, 0.25, 0.25], ["Ca", "4a", 0, 0, 0], ["Te", "4b", 0.5, 0.5, 0.5], ["O", "24e", 0.2705, 0, 0]], "relaxed_in": "r²SCAN", "starting_structure": "a calculated one from the Materials Project"}, "values": {"host_band_gap_eV": 5.22, "stable_charges": [1, 0, -1], "transition_levels": [{"charges": "+1/0", "above_valence_band_eV": 1.33, "below_conduction_band_eV": 3.89}, {"charges": "0/-1", "above_valence_band_eV": 2.35, "below_conduction_band_eV": 2.87}], "formation_energy_with_fermi_level_at_valence_band_top_eV": {"+1": 2.32, "0": 3.65, "-1": 6.0}, "formation_energy_with_fermi_level_in_mid_gap_eV": 3.39, "growth_for_these_energies": {"favours_the_defect": "most", "chemical_potentials_from_elements_at_0_K_eV": {"N": -1.03, "O": -2.48}, "in_equilibrium_with": ["N₂ gas at 1000 K and 1 bar", "solid CaO from the Materials Project", "solid Ba₂OTe from the Materials Project"]}, "unpaired_electrons": {"+1": 2, "0": 1, "-1": 0}, "capture_of_a_carrier": {"charge_before": 0, "captures": "electron", "zero_phonon_line_eV": 2.87, "relaxation_energy_eV": 1.17, "mean_phonon_energy_meV": 52, "huang_rhys_factor": 22.3, "classical_barrier_to_nonradiative_capture_eV": 0.62, "emission_peak_if_radiative_eV": 1.7, "emission_width_at_300_K_eV": 0.66}}, "ground_state": {"method": "r²SCAN", "program": "our DFT code", "energy_above_hull_meV_per_atom": 0, "magnetic_order": "none"}, "notes_on_the_results": {"notes": ["Aligned by the mean electrostatic potential, HSE06's valence-band top lies 0.81 eV below r²SCAN's, and its conduction-band bottom 0.29 eV above r²SCAN's, whose gap is 4.13 eV with the supercell's settings. These values leave out spin–orbit coupling, which hardly changes the ground state's gap. Unless it is said below, a deep level stays put while those edges move, so its depth changes by that edge's shift.", "At a charge of −1, it has 1 Te at 1.91 Å and 1 Ca at 2.26 Å, where O had 1 Te at 1.93 Å and 1 Ca at 2.27 Å. At a charge of 0, with one unpaired electron and 75% of the atoms' spin on one N, it has 1 Te at 1.98 Å and 1 Ca at 2.34 Å, where O had 1 Te at 1.93 Å and 1 Ca at 2.27 Å. At a charge of +1, with two unpaired electrons and 72% of the atoms' spin on one N, it has 1 Te at 2.03 Å and 1 Ca at 2.40 Å, where O had 1 Te at 1.93 Å and 1 Ca at 2.27 Å.", "At a charge of 0 the defect can capture an electron from the conduction-band bottom, which frees 2.87 eV. The atoms then move, by 2.9 amu^½ Å in mass-weighted distance, and give 1.17 eV to phonons, so the emission peaks at 1.70 eV. Of that relaxation, 0.43 eV is the correction for the cell's size, mostly for the ions' polarisation beyond it. The motion and its forces are only those within the cell. By the forces that set off that motion, the phonons' mean energy is 52 meV, and so the Huang–Rhys factor is 22. That makes the band 0.58 eV wide at half its height in the cold, and 0.66 eV at 300 K. The two states' parabolas cross 0.62 eV up, which is the classical barrier to capture without light. Any error in HSE06's gap passes into these energies. Stiff modes rule the phonons' mean energy, so the Huang–Rhys factor is a lower bound. The electron is taken from its band's edge, though by this method it first traps itself in this crystal, by 0.78 eV, which would lower the zero-phonon line by as much. In our tests in GaN, this method's emission peaks were 0.15 to 0.9 eV too low."]}, "run_times": {"this_property": ["Our DFT code, HSE06 single point with band energies (10 atoms, 4×4×4 k-mesh, bands at 1 k-point): 30 s on 16 vCPUs (AMD EPYC).", "Our DFT code, r²SCAN single point with band energies (10 atoms, 5×5×5 k-mesh, bands at 4 k-points): 4 s on 4 vCPUs (AMD EPYC).", "Our DFT code, r²SCAN DFPT Γ-point phonons, permittivity and Born charges with their ground state (10 atoms, 4×4×4 k-mesh, further k-points of its own for the field's response): 63 s on 4 vCPUs (Intel Xeon Platinum 8488C).", "pydefect, finite-size charge corrections, 11 runs: 2 to 3 s each on 4 vCPUs, summing to 24 s.", "Its runs, timed or not, include those on the perfect crystal, and any on an element, but not those behind its hull of competing phases."]}}